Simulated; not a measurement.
{"material": "amorphous Sn₆₄Ga₂₀Si₁₆ oxide", "nominal_atomic_percent": {"Ga": 6.9, "O": 65.52, "Si": 5.52, "Sn": 22.07}, "how_its_cells_were_made": "The learned potential PET-MAD-S 1.6 cooled 6 melts of about 100 atoms (starting temperature 3200 to 3600 K) at 70 to 79 K/ps, with its pressure corrected to DFT's, to 45% of their starting temperature, and then to 300 K in a few ps. VASP, in r²SCAN+rVV10 without spin, then relaxed each glass's atoms and volume at 0 K. Springs kept the hot anions from pairing. So fast a quench leaves more disorder than a real glass has, and the composition may really crystallise or unmix.", "cell": "Number 1 of 6. One cell's values scatter about the glass's.", "atoms_in_the_cell": {"Ga": 6, "O": 65, "Si": 6, "Sn": 22}, "structure": {"method": "A learned potential's quench, last relaxed in r²SCAN+rVV10 by our DFT code.", "cubic_cell_side_angstrom": 10.836, "positions_angstrom": {"Ga": [[10.39, 6.55, 9.21], [8.52, 0.53, 2.38], [10.1, 9.48, 8.99], [0.57, 7.59, 3.34], [6.13, 5.79, 4.19], [9.83, 2.51, 7.16]], "O": [[0.28, 5.4, 7.99], [8.4, 0.26, 0.47], [4.03, 9.21, 6.9], [1.05, 2.5, 10.26], [9.56, 3.52, 3.63], [3.36, 7.25, 9.99], [0.33, 8.17, 9.88], [5.76, 2.98, 6.02], [5.42, 9.33, 9.36], [4.61, 7.46, 1.58], [9.09, 0.97, 6.34], [7.7, 9.82, 3.12], [4.12, 0.8, 6.03], [0.46, 8.72, 1.75], [1.76, 10.4, 5.52], [8.74, 6.65, 5.51], [8.33, 10.23, 8.69], [9.49, 3.82, 10.43], [3.53, 5.98, 6.44], [3.07, 3.25, 6.04], [4.93, 9.32, 4.03], [6.54, 0.23, 6.95], [3.56, 1.84, 0.34], [0.84, 3.84, 1.83], [6.95, 7.3, 3.39], [4.39, 6.02, 3.76], [0.85, 4.34, 5.51], [4.08, 1.49, 3.37], [0.1, 10.07, 7.41], [5.66, 10.64, 1.36], [9.63, 1.97, 1.55], [2.3, 9.64, 3.23], [3.45, 4.17, 9.58], [3.53, 4.88, 1.52], [1.71, 7.76, 7.67], [1.23, 0.72, 1.68], [8.94, 2.06, 8.65], [2.86, 10.77, 8.74], [8.18, 4.47, 1.64], [6.23, 5.75, 6.09], [8.67, 9.52, 6.14], [9.16, 6.29, 10.65], [0.06, 0.09, 10.0], [10.02, 0.63, 3.69], [2.42, 9.73, 0.52], [5.93, 7.02, 8.36], [0.96, 5.75, 0.05], [9.31, 7.84, 8.32], [6.1, 5.68, 10.81], [6.54, 3.66, 8.87], [5.84, 0.99, 9.61], [1.55, 2.07, 4.29], [10.2, 8.82, 4.22], [5.96, 3.03, 0.69], [7.14, 4.33, 4.02], [10.17, 6.17, 2.92], [8.15, 5.4, 8.19], [2.19, 6.97, 2.31], [6.8, 8.46, 0.53], [0.7, 6.71, 5.01], [0.72, 2.09, 6.8], [7.32, 1.99, 2.8], [8.95, 3.85, 6.21], [6.6, 8.24, 6.07], [4.29, 2.06, 8.04]], "Si": [[8.07, 10.74, 7.12], [1.53, 9.97, 1.89], [7.99, 3.5, 2.94], [1.55, 2.88, 5.68], [4.35, 2.37, 6.44], [3.7, 6.26, 2.33]], "Sn": [[1.6, 6.08, 6.7], [4.93, 2.87, 9.8], [6.83, 10.3, 10.43], [2.21, 4.08, 0.24], [1.81, 7.68, 0.27], [10.1, 5.08, 1.18], [9.97, 5.21, 4.81], [5.95, 8.85, 2.39], [7.77, 7.16, 7.33], [10.5, 10.48, 5.42], [9.8, 1.79, 10.39], [5.3, 7.4, 10.31], [5.22, 1.68, 1.84], [0.27, 2.17, 2.83], [7.71, 4.83, 10.19], [3.56, 10.68, 4.37], [2.01, 0.73, 10.41], [4.89, 10.82, 8.04], [2.05, 9.59, 7.33], [4.85, 7.36, 6.71], [8.21, 8.4, 4.51], [7.07, 4.11, 6.96]]}}, "density": {"method": "The volume that VASP's r²SCAN+rVV10 gave after the learned potential's quench.", "known_error": "It was 4% from the measured density (root mean square) in 45 oxide glasses and dense films.", "g_per_cm3": 5.53}, "thermal_conductivity": {"method": "Calculated by the harmonic theory of Allen and Feldman, in r²SCAN+rVV10 without spin, by our plane-wave PAW DFT code. That relaxed the cell's atoms again at its volume, to 0.003 eV/Å, and found its force constants by perturbation theory, at 500 eV and Γ. They were interpolated to 4×4×4 wavevectors, with the long-ranged forces of the Born charges. A mode's diffusivity sums its couplings to the others by the heat flux, and we gave that sum's delta function a Gaussian's standard deviation of 1.2 meV, which is four spacings of the lower half of the modes. The modes have Bose–Einstein statistics, and the structure is frozen at every temperature. Anharmonicity, the long free paths of sound waves, any electrons' heat and a film's interfaces are left out.", "known_error": "It usually reads low, and it failed its check on films. For about 55 bulk oxide glasses at room temperature, it gave a median 0.8 of the measured value, and 0.65 to 1.1 for eight in ten. About a quarter of those were measured as diffusivities, which we multiplied by our own heat capacities. For 19 oxide and nitride films the median was 0.8 too, but that range was 0.5 to 1.6, and it predicted the changes between one laboratory's films no better than assuming none. In–Zn and In–Ga–Zn oxides read 0.45 to 0.75, and no oxide of Hf or Zr could be checked. Other temperatures are nearly unchecked, and the cold values can be much lower still, as Si₃N₄'s was at 100 K.", "at_300_k_w_per_m_k": 0.731, "along_x_y_and_z_at_300_k_w_per_m_k": [0.775, 0.699, 0.717], "by_temperature_w_per_m_k": {"100 K": 0.401, "150 K": 0.533, "200 K": 0.623, "250 K": 0.686, "300 K": 0.731, "400 K": 0.786, "500 K": 0.817, "600 K": 0.835}}, "dielectric_response": {"method": "Perturbation theory in r²SCAN+rVV10 by our DFT code, on a shifted 2×2×2 mesh, with the ions' part from the harmonic modes at Γ. One soft mode can dominate that part in a cell.", "known_error": "These weren't themselves checked against measurements. In 356 oxide cells both constants were a median 2% above those of a method in VASP, whose static constant erred by about 25% against measured oxides. That one was 1.6 to 1.8 times too high for five of nine films with much La or Zr, and only 0.4 to 0.6 of the four highest measured constants, those of Nb₂O₅, SrTa₂O₆, LaLuO₃ and a bismuth borate.", "electronic_dielectric_constant": 3.73, "static_dielectric_constant": 11.7, "mean_born_charges_e": {"Ga": 3.08, "O": -1.96, "Si": 3.38, "Sn": 4.02}}, "run_times": ["r²SCAN+rVV10 relaxation, perturbation theory with a field and Allen–Feldman sums in our DFT code (99 atoms): 578 s on 16 vCPUs (AMD EPYC)."]}